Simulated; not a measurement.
{"title": "The residual resistivity of CoSi2 (fluorite) with vacancies on sites of Si, 12.1 for each 100 of all its sites, which is 18% of its Si sites", "composition, at.%": {"Co": 37.9, "Si": 62.1}, "the perfect crystal": "CoSi2 (fluorite), Fm-3m (225)", "series": ["The residual resistivity of CoSi2 (fluorite) with vacancies on sites of Si", "The residual resistivity of CoSi2 (fluorite) with defects, about 12 for each 100 of all the crystal's sites", "The residual resistivity of silicides with vacancies on sites of Si, about 12 for each 100 of all the crystal's sites"], "method": "The Kubo–Greenwood formula, summed by our own script on the levels and velocities of plane-wave PAW DFT in VASP 6.6.1, in PBEsol, r²SCAN and LDA, all on structures that PBEsol relaxed at 400 eV on 2×2×2 k-points. Each method has one self-consistent run on each cell, on 8 other inequivalent k-points, at 400 eV, with a Gaussian smearing of 0.1 eV and the PBE PAW datasets Si and Co. The moments are collinear and began parallel, but were free to turn over, and no other magnetic order was tried. Each spin's resistivity is fitted alone, and the two are combined in parallel, as if no spin flipped. PBEsol comes first, since r²SCAN tends to overestimate metals' moments. Since weak moments are easily lost, each run's charge first settled without spin, and moments of 0.8 μB on each Co then had 20 steps of plain mixing, before Pulay's. The atoms' relaxation lacked that care, and may have had smaller moments or none. The perfect crystal was run without spin. A periodic cell conducts perfectly by itself, so each one's conductivity, as a mean over directions, was summed with an added scattering rate η of 0.1 to 0.5 eV (a Lorentzian's half width), and fitted to 1/(ρ + aη) + cη. The result is the cells' mean ρ, and the extrapolation is our own. The atoms are at rest, so it leaves out phonons, as well as grain boundaries, surfaces, spin–orbit coupling and localisation beyond the cell.", "structures found by": "Three supercells of different shapes each had 69 Co and 138 Si sites. In each, 25 random Si atoms were taken out. Each cell was shaken and relaxed on the learned potential PET-MAD, and PBEsol then relaxed its atoms and its cell. The disorder is frozen in, and wasn't annealed. We didn't calculate whether the crystal would hold so much, or would hold it in this form, so a real film may instead have other defects, clusters or a second phase.", "our tests": "We compared about 680 of our results with about 3 defects for each 100 sites, in PBEsol, with the dilute limit by another method and program, which they needn't match exactly. In hosts with ample carriers, about 530 defects with no spin gave a median of 0.99 times that limit, with four fifths between 0.78 and 1.22 times, and all between 0.3 and 2.5. Another 70 weak scatterers, whose limit is under 5 µΩ·cm, gave 0.8 to 2.3 times, and 34 that were run with spin 0.2 to 1.9. In semimetals and other hosts with few carriers, 46 gave 0.1 to 3.3 times. That leaves out the cases that we call unresolved and ten whose guests lay in another place, and no larger amount was compared. The functionals share these errors, so their spread is no bound on them.", "lab check": "This method narrowly passed its lab check on crystals. r²SCAN (or PBEsol, for three with moments) was off by a factor of 1.32 on average, where our limit for passing is 1.35, against the measured residual resistivities of 21 crystals with 2 to 26% of vacancies or solutes. It gave 0.6 to 1.3 times the measured value, but 3.5 times for one nitride whose perfect crystal is unstable. It put in the right order all ten pairs that differ only in amount, and whose measured values differ by over 20%. None had interstitials or exchanged atoms, and none was of NiAl, TiN, Ru, Mo, Rh or Ir.", "doubts": ["Its moments began parallel, and its electrons' spins never flip. Unaligned moments or spin–orbit coupling could raise the value. r²SCAN tends to overestimate metals' moments.", "Some of these results are doubtful; see the notes after them."], "results": {"PBEsol": {"the residual resistivity, in µΩ·cm": 267, "the same from each cell alone, µΩ·cm": [234, 304, 264], "the same from η of 0.2 to 0.6 eV, µΩ·cm": 269, "the same for each spin alone, along the starting moments and against them, as a mean over the cells with spin, µΩ·cm": [530, 530], "the same for the perfect crystal, which should give zero, µΩ·cm": 0.4, "states at the Fermi level, per eV and atom": 0.38, "the perfect crystal's states there": 0.34, "mean and largest size of an atom's moment, μB": [0.0, 0.01], "each cell's net moment and the sum of its atoms' moments' sizes, μB": [[0.0, 0.0], [0.0, 0.0], [0.0, 0.0]]}, "r²SCAN": {"the residual resistivity, in µΩ·cm": 311, "the same from each cell alone, µΩ·cm": [271, 365, 297], "the same from η of 0.2 to 0.6 eV, µΩ·cm": 309, "the same for each spin alone, along the starting moments and against them, as a mean over the cells with spin, µΩ·cm": [590, 660], "the same for the perfect crystal, which should give zero, µΩ·cm": 0.3, "states at the Fermi level, per eV and atom": 0.32, "the perfect crystal's states there": 0.31, "mean and largest size of an atom's moment, μB": [0.03, 0.92], "each cell's net moment and the sum of its atoms' moments' sizes, μB": [[5.4, 6.2], [5.1, 6.0], [2.4, 3.2]]}, "LDA": {"the residual resistivity, in µΩ·cm": 261, "the same from each cell alone, µΩ·cm": [229, 297, 258], "the same from η of 0.2 to 0.6 eV, µΩ·cm": 262, "the same for each spin alone, along the starting moments and against them, as a mean over the cells with spin, µΩ·cm": [520, 520], "the same for the perfect crystal, which should give zero, µΩ·cm": 0.4, "states at the Fermi level, per eV and atom": 0.38, "the perfect crystal's states there": 0.34, "mean and largest size of an atom's moment, μB": [0.0, 0.0], "each cell's net moment and the sum of its atoms' moments' sizes, μB": [[0.0, 0.0], [0.0, 0.0], [0.0, 0.0]]}}, "the methods' range, as % of their mean": 18, "the resistivity over the number of defects for each 100 of all the sites, µΩ·cm": {"PBEsol": 22, "r²SCAN": 26, "LDA": 22}, "each element's rough share of the states at the Fermi level within the atoms' spheres, in PBEsol, %": {"Co": 84, "Si": 16}, "the relaxed cells, in PBEsol": {"density, g/cm³": 5.22, "the perfect crystal's density, g/cm³": 5.09, "swelling over the perfect crystal with as many sites, % by volume (unsure by 0.5 points or more)": -11.1, "the largest principal strain of any cell against the perfect crystal, at equal volumes, % (unsure by up to 2 points)": 9.5, "rms move of the atoms from their sites, Å": 0.59, "shortest and typical distance from an atom of the first element to the nearest of the second, Å": {"Co–Co": [2.39, 2.76], "Co–Si": [2.1, 2.23], "Si–Si": [2.35, 2.48]}}, "the first cell": {"vectors, Å": [[5.242, -7.472, 7.339], [-10.381, -7.647, -2.689], [8.045, -8.076, -10.508]], "atoms, Å": [["Si", 1.49, -14.3, -9.5], ["Si", 4.09, -11.74, -6.84], ["Si", 4.39, -11.6, -9.43], ["Si", 6.45, -9.24, -6.38], ["Si", 6.75, -9.49, -9.01], ["Si", -1.09, -14.02, -9.53], ["Si", 1.4, -17.04, -6.87], ["Si", 3.95, -14.16, -4.39], ["Si", 6.82, -11.67, -4.13], ["Si", 6.77, -11.72, -6.72], ["Si", -1.23, -16.66, -6.5], ["Si", 6.64, -13.79, -1.88], ["Si", 6.38, -14.08, -4.35], ["Si", 9.55, -11.56, -1.93], ["Si", 9.23, -11.44, -4.33], ["Si", 1.29, -16.48, -4.52], ["Si", 6.79, -16.46, -1.97], ["Si", 4.05, -6.56, -6.66], ["Si", 9.19, -14.06, -1.84], ["Si", -3.33, -11.9, -9.14], ["Si", 1.48, -19.76, -5.55], ["Si", 4.36, -16.66, -1.76], ["Si", 1.55, -9.08, -6.6], ["Si", -1.26, -14.14, -7.01], ["Si", 1.55, -11.58, -6.81], ["Si", 4.05, -9.19, -3.93], ["Si", 4.01, -9.19, -6.48], ["Si", -3.62, -14.71, -6.79], ["Si", -3.71, -14.42, -9.47], ["Si", -1.07, -11.67, -6.82], ["Si", 1.43, -14.06, -4.34], ["Si", 3.24, -11.83, -4.52], ["Si", 7.38, -8.99, -0.92], ["Si", -1.06, -14.58, -4.47], ["Si", 4.16, -13.92, 0.83], ["Si", 4.13, -14.15, -1.87], ["Si", 6.87, -11.27, 0.79], ["Si", -0.22, -16.77, -2.43], ["Si", 1.74, -14.4, -1.82], ["Si", 6.75, -13.84, 0.84], ["Si", -6.12, -11.64, -6.83], ["Si", -0.71, -19.16, -2.06], ["Si", -3.82, -9.13, -6.51], ["Si", -3.7, -11.64, -6.61], ["Si", -1.14, -9.17, -3.94], ["Si", -1.07, -9.08, -6.54], ["Si", 1.58, -6.4, -3.87], ["Si", -1.08, -11.87, -4.05], ["Si", 1.28, -9.25, -1.44], ["Si", 1.44, -9.06, -3.97], ["Si", 4.14, -6.79, -1.37], ["Si", 4.25, -6.67, -3.85], ["Si", -3.62, -11.75, -3.96], ["Si", 1.63, -11.44, 0.72], ["Si", 1.0, -11.83, -1.75], ["Si", 4.77, -9.04, 0.75], ["Si", 3.83, -9.4, -1.49], ["Si", -3.69, -14.23, -3.76], ["Si", -1.53, -12.42, -1.52], ["Si", 1.46, -14.0, 0.68], ["Si", 3.83, -11.45, 3.42], ["Si", 4.21, -11.42, 0.61], ["Si", 6.89, -8.81, 2.94], ["Si", -1.14, -13.97, 0.56], ["Si", 1.86, -3.85, -4.09], ["Si", -6.41, -9.03, -3.92], ["Si", -1.06, -16.54, 0.88], ["Si", -3.89, -6.42, -4.07], ["Si", -3.78, -9.13, -3.88], ["Si", -1.08, -6.25, -1.37], ["Si", -1.2, -6.45, -3.94], ["Si", 1.42, -3.87, -1.6], ["Si", -1.49, -8.92, 1.0], ["Si", -1.31, -8.83, -1.42], ["Si", 1.37, -6.48, 1.19], ["Si", 1.54, -6.47, -1.32], ["Si", -6.14, -11.48, -1.34], ["Si", -3.81, -9.03, -1.37], ["Si", 1.82, -8.71, 3.57], ["Si", 1.06, -9.09, 1.04], ["Si", 3.82, -6.26, 3.75], ["Si", 4.05, -6.35, 1.13], ["Si", -4.44, -11.89, 1.43], ["Si", -1.18, -13.89, 3.31], ["Si", -3.82, -3.61, -1.46], ["Si", 1.34, -11.3, 3.29], ["Si", 4.19, -8.61, 5.09], ["Si", -3.91, -14.0, 3.3], ["Si", -3.81, -14.03, 0.54], ["Si", -1.4, -11.37, 3.18], ["Si", 1.36, -1.45, -1.46], ["Si", -6.59, -6.5, -1.4], ["Si", -6.5, -9.01, -1.35], ["Si", 4.13, -14.16, -9.32], ["Si", -1.17, -3.69, -1.41], ["Si", -9.16, -9.19, -1.56], ["Si", -4.02, -8.47, 1.15], ["Si", 6.8, -14.36, -6.79], ["Si", -1.26, -6.2, 1.17], ["Si", 9.26, -11.79, -6.92], ["Si", 1.61, -16.82, -9.33], ["Si", 3.8, -19.46, -6.76], ["Si", 6.68, -16.63, -4.57], ["Si", -1.76, -8.84, 3.45], ["Si", 1.29, -6.27, 3.74], ["Si", -6.77, -11.31, 1.35], ["Si", 3.89, -16.95, -6.85], ["Si", 6.79, -19.25, -4.7], ["Si", 9.13, -16.71, -4.53], ["Si", 11.75, -14.42, -2.2], ["Si", 4.36, -19.46, -4.38], ["Si", -1.27, -14.63, -12.02], ["Si", 1.66, -11.7, -9.43], ["Co", -0.07, -15.89, -10.5], ["Co", 2.92, -13.12, -10.84], ["Co", 5.65, -10.16, -10.85], ["Co", -0.23, -17.6, -8.39], ["Co", 2.68, -15.31, -7.85], ["Co", 5.38, -13.1, -7.89], ["Co", 8.28, -9.92, -7.4], ["Co", 2.77, -18.04, -5.25], ["Co", 5.13, -15.47, -5.71], ["Co", 8.14, -13.11, -5.36], ["Co", 5.46, -17.89, -3.28], ["Co", 8.04, -15.16, -3.37], ["Co", 10.23, -13.33, -3.68], ["Co", 2.57, -20.51, -3.6], ["Co", -2.13, -15.75, -8.4], ["Co", 0.49, -13.15, -7.93], ["Co", 2.96, -10.27, -8.14], ["Co", 5.21, -8.07, -8.0], ["Co", 0.52, -15.13, -6.13], ["Co", 2.65, -13.45, -6.15], ["Co", 5.16, -10.68, -5.17], ["Co", 0.93, -18.4, -3.55], ["Co", 2.93, -15.72, -3.19], ["Co", 5.01, -12.55, -3.17], ["Co", 7.84, -10.36, -2.66], ["Co", 5.52, -15.2, -0.48], ["Co", 8.02, -12.55, -0.62], ["Co", -4.86, -13.14, -7.96], ["Co", -2.49, -10.23, -7.94], ["Co", -2.48, -13.1, -5.47], ["Co", 0.25, -10.48, -5.28], ["Co", 2.81, -7.76, -5.2], ["Co", -1.86, -15.19, -2.44], ["Co", -0.08, -13.54, -2.74], ["Co", 2.55, -10.61, -2.79], ["Co", 5.59, -8.21, -2.46], ["Co", 0.12, -15.4, -0.67], ["Co", 2.87, -12.69, -0.69], ["Co", 5.69, -10.41, -0.87], ["Co", 5.47, -12.47, 2.23], ["Co", -1.89, -17.54, -0.96], ["Co", -5.16, -10.51, -5.1], ["Co", -2.47, -7.81, -5.25], ["Co", -5.6, -12.48, -3.26], ["Co", -2.38, -10.52, -2.48], ["Co", 0.18, -7.7, -2.64], ["Co", 3.07, -5.12, -2.54], ["Co", -2.41, -12.14, 0.45], ["Co", -0.31, -10.54, -0.26], ["Co", 2.77, -8.02, 0.0], ["Co", -2.47, -15.19, 1.99], ["Co", 0.04, -12.52, 1.84], ["Co", 2.96, -9.93, 1.99], ["Co", 4.9, -7.87, 2.62], ["Co", 5.45, -10.14, 4.17], ["Co", -7.69, -10.47, -2.73], ["Co", -5.1, -7.67, -2.62], ["Co", -2.69, -5.19, -2.59], ["Co", -5.02, -10.2, 0.14], ["Co", -2.69, -7.35, -0.28], ["Co", 0.28, -5.0, -0.08], ["Co", -5.88, -12.84, 2.93], ["Co", -3.06, -10.22, 2.11], ["Co", -0.02, -7.81, 2.5], ["Co", 2.57, -4.97, 2.32], ["Co", -2.6, -12.68, 4.64], ["Co", -0.01, -9.81, 4.41], ["Co", 2.59, -7.16, 5.42], ["Co", 4.98, -7.74, 7.06]]}, "notes_on_the_results": {"doubts": ["Above about 300 µΩ·cm, localisation and the functionals' too small gaps matter, so the true value may be far higher.", "In the relaxation up to 42% of a cell's atoms on sites moved by over 0.6 Å, so the lattice has partly rebuilt itself, and the name says only how it began.", "A cell changed its shape by 9%, which a film's surroundings might not allow.", "A relaxation stopped early, with forces of up to 0.16 eV/Å and pressures of up to 0.6 GPa."]}, "run_times": ["relaxations with the learned potential PET-MAD, and not DFT, 4 runs (182 to 207 atoms): 48 to 378 s each on 4 vCPUs (AMD EPYC).", "PBEsol test for moments, in VASP, 4 runs (182 to 207 atoms): 1,229 to 2,396 s each on 32 vCPUs (AMD EPYC, Intel Xeon).", "PBEsol relaxation, in VASP, 12 runs (182 to 207 atoms): 724 to 3,986 s each on 32 vCPUs (AMD EPYC).", "r²SCAN single point with optical matrix elements, in VASP, 6 runs (182 to 207 atoms): 1,661 to 10,760 s each on 32 vCPUs (AMD EPYC, Intel Xeon).", "PBEsol single point with optical matrix elements, in VASP, 6 runs (182 to 207 atoms): 1,045 to 5,359 s each on 32 vCPUs (AMD EPYC, Intel Xeon).", "LDA single point with optical matrix elements, in VASP, 6 runs (182 to 207 atoms): 1,240 to 5,409 s each on 32 vCPUs (AMD EPYC, Intel Xeon)."]}